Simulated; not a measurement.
{"formula": "TiW", "space_group": "Pmma", "property": "magnetic ground state among collinear orders", "method": {"name": "r²SCAN", "program": "dft", "known_error": "On metals with no moment on V to Ni or in an f shell in our tests, it told rightly whether a magnet has a net moment or is an antiferromagnet in 4 of 7, gave moments to 7 of 18 that have no magnetic order, and made weak magnets' moments several times too large. Its competing phases and elements may have used any of our builds. Put on one zero, their energies agreed within 0.13 meV per atom in nine of ten, but about one magnetic run in fifty ended in another state."}, "notes": ["The moments are spins alone, and a site's is that within a sphere whose radius is about 0.4 of its atom's shortest bond.", "A label such as Ti2 counts that element's sites, in the structure's order.", "The values with spin–orbit coupling rest on a further run, with no atom moved and the spins started along c. All the others leave it out.", "r²SCAN can give a metal moments that are too large, or that the real one lacks, and can choose the wrong order."], "caution": "Some of these results are doubtful; see the notes after them.", "structure": {"cell": {"a": 4.521, "b": 4.494, "c": 9.597}, "sites": [["Ti", "2e", 0.25, 0, 0.0858], ["Ti", "2e", 0.25, 0, 0.4007], ["Ti", "2f", 0.25, 0.5, 0.5932], ["W", "2e", 0.25, 0, 0.7584], ["W", "2f", 0.25, 0.5, 0.2453], ["W", "2f", 0.25, 0.5, 0.9127]], "relaxed_in": "r²SCAN", "starting_structure": "a calculated one from the Open Quantum Materials Database"}, "values": {"magnetic_order": "antiferromagnetic", "kind_of_order_is_decided_in_this_method": false, "net_moment_μB_per_formula_unit": 0.0, "site_moments_μB": {"Ti2": [0.38, -0.38], "Ti3": [0.51, -0.51], "W1": [0.04, -0.04], "W2": [0.05, -0.05]}, "with_spin_orbit": {"sizes_of_spin_moments_μB": {"Ti": {"from": 0.01, "to": 0.53}}}, "without_it_on_the_same_k_points": {"sizes_of_spin_moments_μB": {"Ti": {"from": 0.01, "to": 0.52}}}, "list_of_orders": [{"order": "the ground state's order", "energy_meV_per_magnetic_atom": -1.1}, {"order": "parallel spins", "energy_meV_per_magnetic_atom": 0}, {"order": "spins opposed in none of the Ti3–Ti3 pairs at 2.88 Å and all at 4.49 Å (0.4 μB on only 1/3 of the Ti)", "energy_meV_per_magnetic_atom": 17.7}]}, "ground_state": {"method": "r²SCAN", "program": "dft", "energy_above_hull_meV_per_atom": 69}, "notes_on_the_results": {"notes": ["By their coarse meshes of k-points, the list's energies can be several meV off.", "Another structure of this formula, one from OQMD in space group Cmmm, lies 24 meV per atom below the crystal.", "The magnetic order is undecided, since the lowest states are too close to rank with confidence. One of them has a net moment of 0.4 μB per formula unit, and the values are for another. Spins are parallel out to 7.14 Å, and opposed in all of the Ti2–Ti2 pairs at 8.02 Å and in all of the Ti2–Ti3 pairs at 8.07 Å. The spins form (001) layers 1.9 to 7.7 Å apart, two up and two down.", "This is the lowest state found from 22 collinear starts. The list's distances and energies, per magnetic atom, are from rougher runs with fewer k-points, on the structure relaxed from parallel spins. With the full k-points, and relaxed only where that promised a gain, this state lies 1.4 meV per magnetic atom below parallel spins. Relaxing this order promised next to no gain, so its structure is the one to which the parallel start relaxed. The list leaves out further states, from +19.7 up. The atoms that count as magnetic here are 2/3 of the Ti."]}}